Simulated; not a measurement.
{"formula": "Hf4MnN2", "space_group": "Cmcm", "property": "Bader charges", "method": {"name": "r²SCAN, with Bader's analysis of the density", "program": "our DFT code", "known_error": "In our tests on over 100 crystals, our DFT code's and VASP's mean charges of an element differed by 0.01 e in the median, and by about 0.3 e at most, in perchlorates, where our DFT code's match a calculation with all the electrons."}, "notes": ["Sites are numbered by element in the order of the structure's list, and are given only where an element's atoms differ by 0.05 e or more.", "A Bader charge is not an oxidation state: in a salt it's usually smaller, and in an alloy it also counts how the atoms share the space.", "Our own script averages the atoms' charges, and gives any maximum of the density on a bond between two like atoms of a non-metal or metalloid to those atoms.", "Electrons between the atoms, as in an electride, count as an atom's unless the density has a maximum there.", "The values leave out spin–orbit coupling.", "The remaining notes are on the crystal's structure and ground state.", "r²SCAN can give a metal moments that are too large, or that the real one lacks, and can choose the wrong order."], "values": {"mean_charges_e": {"Hf": 1.43, "Mn": -1.8, "N": -1.96}, "charges_of_unlike_sites_e": {"Hf1": 1.74, "Hf2": 1.0, "Hf3": 1.49}, "mean_basin_volumes_Å3": {"Hf": 14.3, "Mn": 21.3, "N": 12.3}}, "structure": {"cell": {"a": 3.259, "b": 11.016, "c": 11.483}, "sites": [["Hf", "4a", 0, 0, 0], ["Hf", "4c", 0, 0.4262, 0.25], ["Hf", "8f", 0, 0.268, 0.6119], ["Mn", "4c", 0, 0.1063, 0.25], ["N", "8f", 0, 0.3656, 0.0573]], "relaxed_in": "r²SCAN", "starting_structure": "a calculated one from the Alexandria database"}, "ground_state": {"method": "r²SCAN", "program": "our DFT code", "energy_above_hull_meV_per_atom": 62, "magnetic_order": "antiferromagnetic"}, "run_times": {"this_property": ["Our DFT code, r²SCAN single point with Bader charges (14 atoms, 450 k-points, spin-polarised): 92 s on 16 vCPUs (AMD EPYC)."]}}